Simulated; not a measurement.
{"formula": "MgO", "space_group": "Fm-3m", "property": "the elastic constants, and the bulk, shear and Young's moduli", "method": {"name": "small strains, starting from the crystal as relaxed in MS2", "program": "VASP 6.6.1", "run_in": "MS2", "as_run": ["VASP strained the relaxed crystal, in MS2."], "in_general": "The cell is strained slightly along each independent direction, its atoms are relaxed, and the elastic constants are read from the stresses, in the ground state's own method and magnetic order. The moduli are Hill's means for a dense polycrystal at 0 K. They say how a perfect crystal gives at first, and nothing of when it yields or breaks. Our DFT code, VASP or ABINIT gives the forces and stresses, and our own scripts fit the constants to them. Outside our DFT code they also relax the atoms, and they correct VASP's stress for its cutoff."}, "notes": ["VASP strained the relaxed crystal, in MS2."], "values": {"bulk_modulus_in_GPa": 167, "shear_modulus_in_GPa": 134, "Young's_modulus_in_GPa": 316}, "structure": {"cell": {"a": 4.196}, "sites": [["Mg", "4a", 0, 0, 0], ["O", "4b", 0.5, 0.5, 0.5]], "relaxed_in": "MS2", "starting_structure": "a measured one from the Crystallography Open Database"}, "notes_on_the_results": {"notes": ["Elastic constants in GPa (atoms relaxed under strains of about 1%): C₁₁ = 311, C₁₂ = 95.0, C₄₄ = 154.", "A polycrystal, by Hill's mean: bulk modulus 167 GPa, shear modulus 134 GPa, Young's modulus 316 GPa, Poisson's ratio 0.18."]}, "run_times": {"this_calculation": ["The learned potential PET-OMat, finite-difference Hessian to precondition DFT's relaxation, 2 runs (2 atoms): 1 s each on 4 vCPUs (AMD EPYC).", "VASP, MS2 relaxation in a fixed cell for the elastic constants, 2 runs (2 atoms, 10×10×10 k-mesh, 1 step): 22 to 38 s each on 4 vCPUs (AMD EPYC).", "Together these used 4.1 vCPU-minutes."]}}